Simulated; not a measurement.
{"formula": "Pt2AuZn5", "space_group": "I4/mmm", "property": "Mössbauer parameters", "of": {"nucleus": "197Au"}, "method": {"name": "r²SCAN", "program": "dft", "known_error": "Those of linear gold(I) were 11 to 38% too small, and those of square-planar gold(III) up to 1.9 mm/s off, most of all where the measured one is near zero."}, "notes": ["Spin–orbit coupling is left out, which can move the gradients at and beside Pt and Au. In our tests it moved some heavy elements' by next to nothing, and Bi's in Bi₂Se₃ by over half.", "The line was fitted to shifts from −1.47 to +2.45 mm/s, so one outside that range may be further off."], "structure": {"cell": {"a": 4.557, "c": 11.268}, "sites": [["Pt", "4e", 0, 0, 0.2618], ["Au", "2a", 0, 0, 0], ["Zn", "2b", 0, 0, 0.5], ["Zn", "8g", 0, 0.5, 0.1287]], "relaxed_in": "r²SCAN", "starting_structure": "a calculated one from the Alexandria database"}, "values": {"sites": {"Au": {"isomer_shift_mm_per_s": null, "quadrupole_splitting_mm_per_s": -1.11, "Vzz_1e21_V_per_m2": -10.5, "asymmetry": 0, "Vzz_axis": "along c (towards a neighbouring Pt)"}}}, "ground_state": {"method": "r²SCAN", "program": "dft", "energy_above_hull_meV_per_atom": 82, "magnetic_order": "none"}, "notes_on_the_results": {"notes": ["The parameters are for atoms at rest. Velocities are for the γ ray of 77.3 keV. The splitting has the sign of eQVzz, for the ground level's tabulated quadrupole moment Q of +547 mb (Stone, IAEA, INDC(NDS)-0833, 2021).", "At Au the isomer shift comes out as +2.99 mm/s.", "By Löwdin's projections in the DFT code, Au's d orbitals hold 9.76 electrons, and dxy + dx²−y² − (dxz + dyz)/2 − dz² is 0.00, with z along the axis of Vzz. These counts move charge from anions to cations, so they compare only between sites with like neighbours, and to about 0.03 electron. A positive imbalance makes Vzz more positive, but uneven p orbitals, which aren't counted, often outweigh it.", "The isomer shift is against a source in Pt, from the density at the nucleus by a straight line that is fitted to the measured shifts of 12 sites. It misses those by nearly a fifth of their range, so the shift isn't given as a value."]}, "run_times": {"this_property": ["r²SCAN single point with electric field gradients (8 atoms, 3,888 k-points): 72 s on 4 vCPUs (Intel Xeon).", "r²SCAN single point with electric field gradients on a coarser k-mesh as a check (8 atoms, 1,600 k-points): 51 s on 4 vCPUs (Intel Xeon).", "r²SCAN single point (8 atoms, 864 k-points): 25 s on 4 vCPUs (AMD EPYC).", "Together these used 9.9 vCPU-minutes."]}}